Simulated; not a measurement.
{"formula": "LaTaO4", "space_group": "P2_1/c", "property": "point defect", "of": {"defect": "interstitial La"}, "method": {"name": "r²SCAN supercell at one k-point, searched from several starting structures in PBEsol, corrected for its size, and set against HSE06's band edges", "program": "VASP 6.6.1, with our DFT code for the band edges and the permittivity, and pydefect 0.10.1 for the correction", "known_error": "This sort of defect wasn't checked systematically, but donors' levels deeper than 0.1 eV were 0.4 eV from measured ones on average, and anion vacancies' 0.6 eV; formation energies were 0.5 eV off for Schottky and Frenkel pairs, nearly all in halides, and a like calculation of neutral oxygen vacancies was 0.8 eV off."}, "notes": ["Charges from +3 to +1 were calculated, in a supercell of 48 atoms whose images lie 9.5 Å apart. There, at one mean-value k-point, away from Γ, VASP relaxed six defect structures with PBEsol, and then, with r²SCAN, the best at each charge that the defect held. A relaxation stops, often at its first step in the second functional, once it is predicted to gain under 4 meV more in the first or 8 meV in the second, and that gain is counted. One that runs out of steps may have up to 50 meV left. The size correction (after Kumagai and Oba) uses a static permittivity of 28 to 120 by axis.", "The band edges are HSE06's, by our DFT code, 5.0 eV apart. Aligned by the mean electrostatic potential, HSE06's valence-band top lies 0.71 eV below r²SCAN's, and its conduction-band bottom 0.35 eV above r²SCAN's, whose gap is 3.97 eV with the supercell's settings. These values leave out spin–orbit coupling, which narrows the ground state's gap by 0.05 eV. Unless it is said below, a deep level stays put while those edges move, so its depth changes by that edge's shift.", "Only its likeliest places were calculated, so a lower one may have been missed. Only the nearest neighbours are listed, so longer bonds may be left out.", "The remaining notes are on the crystal's structure and ground state.", "In a wide-gap oxide of Ti, V, Nb, Ta, Mo or W, the gap in r²SCAN is typically 0 to 15% below the measured edge of absorption, by our tests."], "caution": "Some of these results are doubtful; see the notes after them.", "structure": {"cell": {"a": 7.67, "b": 5.576, "c": 7.822, "beta": 101.4}, "sites": [["La", "4e", 0.1552, 0.2275, 0.4027], ["Ta", "4e", 0.3329, 0.7344, 0.197], ["O", "4e", 0.1183, 0.5171, 0.1686], ["O", "4e", 0.1649, -0.01, 0.1368], ["O", "4e", 0.332, 0.6662, 0.9479], ["O", "4e", 0.4474, 0.083, 0.7894]], "relaxed_in": "r²SCAN", "starting_structure": "a measured one from the Crystallography Open Database"}, "values": {"stable_charges": null, "transition_levels": null, "formation_energy_with_fermi_level_at_valence_band_top_eV": null, "formation_energy_with_fermi_level_in_mid_gap_eV": null}, "ground_state": {"method": "r²SCAN", "program": "our DFT code", "energy_above_hull_meV_per_atom": 0, "magnetic_order": "none"}, "notes_on_the_results": {"notes": ["The defect's levels aren't settled, since at a charge of +3 and +2 the whole cell rearranged. Started from the same rearrangement, the perfect supercell gains nothing that matters in PBEsol, so the rearrangement is the defect's own, and reaches too far for this cell.", "The study goes on without counting those runs of the defect, so none of the numbers below is settled. That leaves no calculated state at a charge of +3 and +2, though one there may be stable. It may lie far lower, so any formation energy below may be far too high, and any charge beyond those that were calculated is a guess. As the Fermi level rises through the gap, the defect's charge goes from +1 to 0. (+1/0) isn't settled: at a charge of 0, the search for a trapped electron found only one that has at most a quarter of its orbital on any one atom, and whose depth this method can't give. Such a carrier can still be a small polaron that one atom shares with its neighbours. By r²SCAN or r²SCAN+rVV10, with the self-interaction taken out, most that we examined had over two thirds of their orbital on seven atoms. It isn't known whether the defect can turn negative.", "At a charge of +1, it has 7 O at 2.34 to 2.80 Å, and one La atom has moved 0.8 Å away from it.", "Formation energy, not settled: 4.05 eV with the Fermi level in mid-gap (1.53 eV at the valence-band top and 6.56 eV or less at the conduction-band bottom), under the conditions of growth that favour the defect most, with a chemical potential, counted from the element at 0 K, of −2.51 eV for La, in equilibrium with elemental Ta and solid La₃TaO₇ from the Materials Project. Under the conditions that favour it least, it costs 5.98 eV more.", "At a charge of +3, +2 and +1 at least one starting structure didn't settle, or rearranged the whole cell, and is left out. Where La has a partly filled d or f shell, its levels are less sure, since r²SCAN misplaces such a shell.", "These further numbers aren't settled. States at a charge of +3 and +2 aren't counted, since the whole cell rearranged. If they are counted, then by r²SCAN's own states, at +3, +2 and +1, (+3/+1) lies 0.36 eV below the conduction-band bottom, and the uncounted state at a charge of +2 misses being stable by 0.11 eV. A carrier in a wide orbital is counted from its band edge there, and moves with it from r²SCAN to HSE06. The energy of an electron in a wide orbital depends on the cell. At its one k-point, the perfect crystal's lowest empty level lies 0.08 eV above the conduction-band bottom. The formation energy in mid-gap is then −0.27 eV, under the conditions of growth that favour the defect most. At a charge of 0 the search for a trapped electron found one that is bound by 0.48 eV, but only 25% of it lies on its leading atom. The distortion that traps the electron costs 0.54 eV, so that its light would peak at 4.01 eV."]}, "run_times": {"this_property": ["Our DFT code, r²SCAN single point (24 atoms, 32 k-points): 9 s on 4 vCPUs (AMD EPYC 9R45).", "Our DFT code, HSE06 single point with band energies (24 atoms, 18 k-points, bands at 5 k-points): 2.4 min on 16 vCPUs (AMD EPYC).", "Our DFT code, r²SCAN single point with band energies (24 atoms, 54 k-points, bands at 4 k-points): 18 s on 4 vCPUs (Intel Xeon Platinum 8488C).", "Our DFT code, r²SCAN DFPT Γ-point phonons, permittivity and Born charges with their ground state (24 atoms, 32 k-points, further k-points of its own for the field's response): 7.3 min on 4 vCPUs (Intel Xeon Platinum 8488C).", "Our DFT code, r²SCAN DFPT Γ-point phonons with their ground state (24 atoms, 120 k-points): 90 s on 16 vCPUs (AMD EPYC).", "pydefect, finite-size charge corrections, 15 runs: 2 to 3 s each on 4 vCPUs (AMD EPYC), summing to 33 s.", "Its runs, timed or not, include those on the perfect crystal, and any on an element, but not those behind its hull of competing phases."]}}